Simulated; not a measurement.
{"formula": "Y2Te2S", "space_group": "Ibam", "property": "infrared spectrum", "method": {"name": "r²SCAN+rVV10, from the harmonic vibrations at Γ and the Born charges, with the response to a field in r²SCAN", "program": "dft", "known_error": "In our tests of r²SCAN on 200 measured infrared and Raman lines of 41 crystals, half of the frequencies were within 1.6% and nine in ten within 7%, soft ones worst, but no intensity was compared with a measurement."}, "notes": ["By symmetry, the optical modes are 4Ag + 5B1g + 3B2g + 3B3g, seen in Raman spectra alone; 2B1u + 4B2u + 4B3u, seen in infrared spectra alone; and 2Au, seen in neither.", "Only a few kinds of bond are examined in naming a mode's motion, so it may also stretch others.", "The lines are at their harmonic, transverse frequencies. Stability away from Γ wasn't calculated. Intensities are areas, averaged over directions and for a mole of the formula as it's written. A relative one has the largest as 100, and is null where symmetry forbids the line. Brackets give the direction of the field that is absorbed. Only the main shares of the kinetic energy are given.", "The values leave out spin–orbit coupling."], "caution": "Some of these results are doubtful; see the notes after them.", "values": {"infrared_active_lines": 10, "strongest_line_cm-1": null}, "structure": {"cell": {"a": 7.928, "b": 11.557, "c": 6.384}, "sites": [["Y", "8j", 0.2335, 0.1002, 0], ["Te", "8j", 0.1274, 0.3524, 0], ["S", "4a", 0, 0, 0.25]], "relaxed_in": "r²SCAN+rVV10", "starting_structure": "a calculated one from the Alexandria database"}, "ground_state": {"method": "r²SCAN+rVV10", "program": "dft", "energy_above_hull_meV_per_atom": 60, "magnetic_order": "none"}, "notes_on_the_results": {"notes": ["In r²SCAN+rVV10 the gap is only 0.23 eV, under the 0.3 eV that we ask of an infrared spectrum. So the spectrum's numbers are only as calculated, and none but the number of lines counts as a value.", "The second strongest line, at 165 cm⁻¹, is 85% as strong as the strongest, so a small error could make them change places.", "The Born charges, as means over directions and each element's atoms, are 3.91 for Y, −2.53 for Te and −2.75 for S. A line's dipole needn't follow from the mean Born charges, since their principal values run from −3.40 to −1.91 for Te and from −3.67 to −2.02 for S.", "The remaining notes are on the crystal's structure and ground state.", "In r²SCAN+rVV10, a gap as narrow as this crystal's is often half the real one, or less."]}, "run_times": {"this_property": ["r²SCAN+rVV10 finite-difference Γ-point phonons with their ground state (10 atoms, 72 k-points): 59 s on 16 vCPUs (Intel Xeon).", "r²SCAN DFPT permittivity and Born charges with their ground state (10 atoms, 72 k-points, further k-points of its own for the field's response): 33 s on 16 vCPUs (AMD EPYC).", "Together these used 25 vCPU-minutes."]}}